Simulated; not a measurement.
{"formula": "K3BaPu2O9", "space_group": "Cm", "property": "relaxed structure and formation energy", "method": {"name": "r²SCAN", "program": "dft", "known_error": "On compounds of Pa to Cm in our tests, with or without rVV10, it missed over 50 measured formation enthalpies by 0.07 to 0.08 eV per atom and 147 volumes by 2.2% on average."}, "notes": ["A learned potential took the relaxation's first steps, and DFT finished it. No distortion of lower symmetry was looked for, except any that an order of spins or orbitals brings, so the crystal may be unstable against one.", "The values with spin–orbit coupling rest on a further run, with no atom moved and the spins started along c. All the others leave it out. With Pa to Cm we haven't tested the coupling's effect on the formation energy against measurement, and it can differ much between functionals and between programs.", "The hull is built from a list of measured and predicted phases of these elements, in the same method. Most of those were relaxed by a learned potential and then loosely by DFT, which in a few left the potential's cell as it was.", "In our tests the cohesive energies of Th to Cm missed by up to 1 eV per atom.", "The density takes Pu's mass number as 244.", "A label such as K1 counts that element's sites, in the structure's order.", "The formation energy is relative to bcc K, bcc Ba, distorted δ-Pu (not its usual form, antiferromagnetic in r²SCAN, unlike the real metal) and O₂ molecules.", "Our list of phases has no other structure of this formula, so none was compared.", "A partly filled 5f shell has several states in r²SCAN, and a calculation can end in one that is up to 0.1 eV per atom above the lowest, with another gap and another ranking of the magnetic orders. An order of the 5f electrons can distort a crystal far more here than it really does: in our tests it strained a cubic one by 3.5%.", "The moments on plutonium are the spins alone, without the orbital moment, which opposes the spin and is usually as large or larger. The real moments on plutonium, and their order, may be quite different, or they may vanish.", "Plutonium has no stable isotope, so this crystal is radioactive.", "With spin–orbit coupling a gap in r²SCAN is usually too narrow, so it needn't be nearer the real one than the gap without.", "r²SCAN can choose the wrong magnetic order, or give one to a crystal that really has none."], "caution": "Some of these results are doubtful; see the notes after them.", "structure": {"cell": {"a": 10.716, "b": 6.165, "c": 7.753, "beta": 90.72}, "sites": [["K", "2a", 0, 0, 0], ["K", "2a", 0.3249, 0, 0.3284], ["K", "2a", 0.6591, 0, 0.6787], ["Ba", "2a", 0.9954, 0, 0.5035], ["Pu", "2a", 0.335, 0, 0.8502], ["Pu", "2a", 0.6655, 0, 0.1496], ["O", "2a", 0.2098, 0, 0.672], ["O", "2a", 0.4746, 0, 0.0373], ["O", "2a", 0.8315, 0, 0.2611], ["O", "4b", 0.1115, 0.2797, 0.3084], ["O", "4b", 0.223, 0.2645, 0.9859], ["O", "4b", 0.4302, 0.227, 0.7269]], "relaxed_in": "r²SCAN", "before_relaxation": {"source": "a calculated one from the Alexandria database", "space_group": "P-3m1", "cell": {"a": 6.193, "c": 8.118}, "sites": [["K", "1a", 0, 0, 0], ["K", "2d", "1/3", "2/3", 0.2949], ["Ba", "1b", 0, 0, 0.5], ["Pu", "2d", "1/3", "2/3", 0.8516], ["O", "3e", 0.5, 0, 0], ["O", "6i", 0.1831, 0.8169, 0.7127]]}}, "values": {"formation_energy_eV_per_atom": -2.484, "energy_above_hull_meV_per_atom": 77, "cohesive_energy_eV_per_atom": 4.93, "band_gap_eV": 0.63, "gap_is_direct": false, "least_direct_gap_eV": 0.75, "density_g_per_cm3": 5.75, "volume_Å3_per_atom": 17.07, "magnetic_order": "ferrimagnetic", "kind_of_order_is_decided_in_this_method": false, "net_moment_μB_per_formula_unit": 1.0, "formation_energy_with_spin_orbit_eV_per_atom": -2.555, "band_gap_with_spin_orbit_eV": 0.5, "dimensions_of_bonding": 3, "is_polar": true, "nearest_neighbours_Å": {"Pu–O": 1.91, "Ba–O": 2.52, "K–O": 2.73}, "neighbours": {"K1": "12 O at 2.73 to 3.42 Å [distorted KO₁₂ cuboctahedron]", "K2": "12 O at 2.79 to 3.56 Å [distorted KO₁₂ cuboctahedron]", "K3": "11 O at 2.85 to 3.43 Å [1 more O at 3.75 Å]", "Ba": "6 O at 2.52 to 2.63 Å [BaO₆ octahedron, angles 82 to 108°]", "Pu1": "6 O at 1.91 to 2.29 Å [PuO₆ octahedron, uneven bonds]", "Pu2": "6 O at 1.93 to 2.21 Å [PuO₆ octahedron, uneven bonds]", "O1 and O4": "1 Pu at 1.91 to 1.93 Å, 1 Ba at 2.62 to 2.63 Å and 4 K at 2.87 to 3.42 Å", "O2": "2 Pu at 2.07 and 2.21 Å (159° apart) and 3 K (1 at 2.79 and 2 at 3.11 Å)", "O3": "1 Pu at 1.97 Å, 1 Ba at 2.56 Å and 3 K (1 at 2.73 and 2 at 3.13 Å)", "O5": "2 Pu at 2.03 and 2.29 Å (164° apart) and 4 K (2 at 2.87 to 2.90 and 2 at 3.29 to 3.31 Å)", "O6": "1 Pu at 1.98 Å, 1 Ba at 2.52 Å and 4 K (2 at 2.80 to 2.85 and 2 at 3.37 to 3.56 Å)"}, "shortest_distances_of_other_pairs_Å": {"K–Pu": 3.65, "K–Ba": 3.79}, "lowest_mixture_of_other_formulas": [{"formula": "K5Pu3O12", "space_group": "P-62m", "share_of_atoms": 0.667, "formation_energy_eV_per_atom": -2.46, "structure_is_from": "Alexandria"}, {"formula": "KBa2PuO6", "space_group": "P2_1/c", "share_of_atoms": 0.333, "formation_energy_eV_per_atom": -2.764, "structure_is_from": "Alexandria"}], "energy_above_that_mixture_meV_per_atom": 77}, "notes_on_the_results": {"notes": ["The crystal's relaxation moved far from the starting structure.", "The crystal's relaxation began in space group P-3m1 with 15 atoms in the primitive cell, and didn't keep that symmetry.", "Through its 6 O, Ba shares corners with 6 Pu. Through its 6 O, each Pu shares corners with 3 Ba and 3 Pu (Pu–O–Pu 159 to 164°). That count leaves out K.", "The magnetic order is undecided, since the lowest states are too close to rank with confidence.", "The starting structure's symmetry leaves electrons in a partly filled degenerate level, so strains that split it were tried too, and led to this state.", "Spin–orbit coupling, which the search of orders leaves out, splits an f shell's levels by itself, so the real crystal may gain nothing by distorting.", "The band gap is indirect, from the zone-boundary point k = (1, 0, −0.5) to the zone-boundary point k = (0, 0, 0.5). Both edges of the gap belong to the majority spin. The least direct gap within one spin lies at a point near k = (0.5, 0, 0.33). r²SCAN puts the filled 5f levels of plutonium too high and the empty ones too low, so the real gap may be much wider than r²SCAN's, as it was by 1.5 to 2 eV in our tests of three dioxides. Here k is in the reciprocal axes of the conventional cell.", "Spin–orbit coupling changes the gap by at most a third, and on average narrows the direct gaps by under a third of the least one, so the bands are taken not to be inverted by it."]}, "run_times": {"relaxation_and_ground_state": ["The learned potential PET-OMat, first guess at the structure, which DFT may not use (15 atoms): 15 s on 4 vCPUs (AMD EPYC).", "r²SCAN single point, 5 runs (15 atoms): from 16 s (144 k-points, light settings) to 83 s (144 k-points, spin-polarised, light settings) on 4 vCPUs (Intel Xeon), summing to 4.6 min.", "r²SCAN single point, 41 runs (spin-polarised): from 8 s to 3.7 min (both of those: 30 atoms, 72 k-points, light settings) on 16 vCPUs, summing to 37 min.", "r²SCAN relaxation, 5 runs (spin-polarised): from 63 s (15 atoms, 144 k-points, 5 steps) to 4.1 min (30 atoms, 45 k-points, 6 steps) on 16 vCPUs, summing to 10 min.", "r²SCAN relaxation, unconverged (15 atoms, 75 k-points, spin-polarised, 30 steps): 8.9 min on 16 vCPUs (Intel Xeon).", "r²SCAN single point with band energies, 3 runs (15 atoms, spin-polarised): from 15 s (48 k-points, bands at 16 k-points) to 89 s (144 k-points, bands at 40 k-points) on 16 vCPUs, summing to 2.5 min.", "r²SCAN+SOC single point with band energies, 2 runs (15 atoms, 48 k-points): 7.0 min (bands at 16 k-points) and 13 min (with a search for the band edges over many further k-points) on 16 vCPUs (Intel Xeon).", "Together these used 21 vCPU-hours."]}}